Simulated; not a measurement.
{"formula": "RbSrNpCl6", "space_group": "P-31c", "property": "Mössbauer parameters", "of": {"nucleus": "237Np"}, "method": {"name": "r²SCAN", "program": "dft", "known_error": "In our tests its isomer shifts missed 6 measured ones by 6 mm/s on average, of a range of 92."}, "notes": ["The parameters are for atoms at rest. They are calculated with harder PAW data than usual. Velocities are for the γ ray of 59.54 keV. They are calculated without the U, on the structure and in the magnetic order that r²SCAN+U gave. The coupling is eQVzz, for the ground level's tabulated quadrupole moment Q of +3886 mb (Stone, IAEA, INDC(NDS)-0833, 2021).", "The isomer shift is against NpAl₂, from the density at the nucleus by a straight line that is fitted to the measured shifts of 6 sites. So few sites, of which only one is in a metal, make the known error itself unsure. The one of Np(VI) was missed by 16 mm/s when it was left out of the fit. We haven't compared this nucleus's calculated couplings with measured ones.", "Spin–orbit coupling is left out, which can move the gradients at and beside Np. In our tests it moved some heavy elements' by next to nothing, and Bi's in Bi₂Se₃ by over half.", "The gradients are those of the magnetic state, whose order, uneven filling of the orbitals or slight distortion can give a site a gradient or an asymmetry that the structure's symmetry forbids.", "The remaining notes are on the crystal's structure and ground state.", "The ground state's moments on neptunium are the spins alone, without the orbital moments that spin–orbit coupling brings. The real moments on neptunium, and their order, may be quite different, or they may vanish.", "With spin–orbit coupling a gap in r²SCAN+U is usually too narrow, so it needn't be nearer the real one than the gap without.", "r²SCAN+U can choose the wrong magnetic order, or give one to a crystal that really has none."], "caution": "The crystal's structure or ground state is in some doubt; see the notes after the results.", "values": {"sites": {"Np": {"isomer_shift_mm_per_s": 30, "quadrupole_coupling_mm_per_s": null}}}, "structure": {"cell": {"a": 7.527, "c": 13.407}, "sites": [["Rb", "2b", 0, 0, 0], ["Sr", "2c", "1/3", "2/3", 0.25], ["Np", "2d", "2/3", "1/3", 0.25], ["Cl", "12i", 0.0129, 0.373, 0.6373]], "relaxed_in": "r²SCAN+U (U = 1 eV on Np)", "starting_structure": "a calculated one from the Alexandria database"}, "ground_state": {"method": "r²SCAN+U", "program": "dft", "energy_above_hull_meV_per_atom": 60, "magnetic_order": "ferromagnetic", "kind_of_order_is_decided_in_this_method": false}, "notes_on_the_results": {"notes": ["At Np the calculation gives a quadrupole coupling eQVzz of +24.71 mm/s, from Vzz = +12.6 along c and η = 0, with Vzz in 10²¹ V/m².", "No quadrupole coupling is given as a value, since the f shell may be partly filled, and this calculation can't be relied on for which of its orbitals are filled.", "No hyperfine field is given, since at Np it usually comes mostly from the 5f electrons' orbital moment, which needs spin–orbit coupling.", "The remaining notes are on the crystal's structure and ground state.", "The magnetic order is undecided, since the lowest states are too close to rank with confidence. The spins lie 7.5 Å or more apart and hardly couple, so they would be paramagnetic at all but the lowest temperatures.", "The electrons with a U may settle in several states, and this is the lowest that a search found in this cell."]}, "run_times": {"this_property": ["r²SCAN single point (18 atoms, 18 k-points, spin-polarised): 89 s on 4 vCPUs (Intel Xeon).", "r²SCAN single point (18 atoms, 75 k-points, spin-polarised): 30 s on 16 vCPUs (Intel Xeon).", "r²SCAN single point with electric field gradients (18 atoms, 75 k-points, spin-polarised, 800 eV cutoff): 1.8 min on 16 vCPUs (Intel Xeon).", "Together these used 43 vCPU-minutes."]}}